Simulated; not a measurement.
{"formula": "YPd3S4", "space_group": "Pm-3n", "property": "electron–phonon coupling and superconductivity", "method": {"name": "Harmonic phonons and their coupling to the electrons by linear response in r²SCAN, without spin–orbit coupling, and then the isotropic Eliashberg equations, with an assumed μ* of 0.13, the conventional value (arXiv:cond-mat/9604124), which we take at the phonons' root mean square energy", "program": "dft", "known_error": "In our tests on 39 superconductors it gave 0.3 to 5.5 times the measured transition temperature, and typically 1.3 times, on 20 its λ was typically 1.5 times the value inferred from experiment, and a few metals that hardly superconduct, or don't, got transitions of up to 12 K."}, "notes": ["The mesh of phonons stands for a supercell 12 Å wide. The electrons' smearing of 0.4 eV, with which the phonons were calculated, can hide a weak charge-density wave. For the sums over the Fermi surface, the phonons and their coupling were interpolated onto a much denser mesh.", "Our own script gets the gap at 0 K, which is Δ and not 2Δ, from the isotropic transition by Mitrović's fit, the coherence length from that gap, and the penetration depth from λ and the plasma energy, as means over directions for a crystal without defects."], "caution": "Some of these results are doubtful; see the notes after them.", "values": {"electron_phonon_coupling_lambda": 0.61, "lambda_by_the_element_that_moves": {"Y": 0.1, "Pd": 0.34, "S": 0.18}, "three_lowest_branches_share_of_lambda_percent": 13, "most_strongly_coupled_share_of_the_zone_that_gives_half_of_lambda_percent": 31, "superconducting_temperature_K": 2.3, "superconducting_temperature_at_other_mu_star_K": {"0.10": 3.3, "0.16": 1.5}, "superconducting_temperature_anisotropic_K": 2.3, "superconducting_temperature_by_mcmillans_formula_K": 2.6, "superconducting_temperature_by_allen_and_dynes_formula_K": 2.7, "superconducting_gap_meV": 0.35, "gap_spread_percent": 39, "london_penetration_depth_nm": 98, "coherence_length_nm": 100, "sommerfeld_coefficient_with_phonon_enhancement_mJ_per_K2_per_mol_of_formula_units": 18, "states_of_both_spins_at_fermi_level_per_eV_per_atom": 0.58, "plasma_energy_eV": 2.5, "root_mean_square_fermi_speed_1e6_m_per_s": 0.28, "coupling_weighted_logarithmic_mean_phonon_energy_meV": 13, "coupling_weighted_root_mean_square_phonon_energy_meV": 20, "lambda_times_mean_square_phonon_energy_meV2": 240, "phonon_energy_below_which_half_of_lambda_lies_meV": 11, "highest_phonon_energy_meV": 46}, "structure": {"cell": {"a": 6.672}, "sites": [["Y", "2a", 0, 0, 0], ["Pd", "6c", 0.25, 0, 0.5], ["S", "8e", 0.25, 0.25, 0.25]], "relaxed_in": "r²SCAN", "starting_structure": "a calculated one from the Materials Project"}, "ground_state": {"method": "r²SCAN", "program": "dft", "energy_above_hull_meV_per_atom": 4, "magnetic_order": "none"}, "notes_on_the_results": {"notes": ["The density of states is averaged over much less than 0.1 eV, and a mean over that range differs from it.", "The anisotropic transition temperature is from equations that let the gap vary over the Fermi surface, and follow the density of states away from the Fermi level. At a quarter of that temperature, the middle 90% of the states at the Fermi level have gaps of 0.30 to 0.44 meV, a spread of 39% of their mean.", "With an eighth of the points on the mesh for the Fermi surface, λ comes out 18% lower, and the transition 1.3 K lower. That is usually mostly the coarser mesh's own error, and no error bar. The full mesh's density of states is within 3% of the converged one. The phonons' own mesh wasn't refined. At q = (0.5, 0, 0) and q = (0.5, 0.5, 0.5) in the reciprocal axes of the cell that is given, where a distortion would double the primitive cell, the phonons are merely interpolated, so an instability there could be missed.", "The Fermi level lies on a narrow peak, where the density of states is 100% above its mean over about 0.2 eV either way. The smeared phonons don't feel that peak, and scattering would wash it out, so λ may be too high. Spin fluctuations are left out, and if they are strong here they would lower the transition, or remove it."]}, "run_times": {"this_property": ["r²SCAN single point, 2 runs (16 atoms): 4 s (32 k-points) and 15 s (500 k-points) on 4 vCPUs.", "r²SCAN relaxation (16 atoms, 128 k-points, 2 steps): 18 s on 4 vCPUs (Intel Xeon Platinum 8488C).", "r²SCAN DFPT electron–phonon coupling with its ground state, Boltzmann resistivity and Eliashberg equations (16 atoms, 108 k-points, 4-point q-mesh, 2,048-point fine k- and q-mesh): 23 min on 60 vCPUs (AMD EPYC).", "Together these used 23 vCPU-hours."]}}